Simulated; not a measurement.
{"material": "amorphous Y₃₉Ta₃₆Ti₂₅ oxide", "nominal_atomic_percent": {"O": 66.5, "Ta": 12.06, "Ti": 8.38, "Y": 13.07}, "how_its_cells_were_made": "The learned potential PET-MAD-S 1.6 cooled 6 melts of about 100 atoms (starting temperature 4000 to 4500 K) at 88 to 290 K/ps, with its pressure corrected to DFT's, to 45% of their starting temperature, and then to 300 K in a few ps. VASP, in r²SCAN+rVV10 without spin, then relaxed each glass's atoms and volume at 0 K. Springs kept the hot anions from pairing. So fast a quench leaves more disorder than a real glass has, and the composition may really crystallise or unmix.", "cell": "Number 1 of 6. One cell's values scatter about the glass's.", "atoms_in_the_cell": {"O": 67, "Ta": 12, "Ti": 8, "Y": 14}, "structure": {"method": "A learned potential's quench, last relaxed in r²SCAN+rVV10 by our DFT code.", "cubic_cell_side_angstrom": 10.883, "positions_angstrom": {"O": [[0.99, 2.44, 8.22], [2.1, 3.6, 4.98], [8.75, 1.08, 3.83], [9.45, 4.89, 0.97], [10.09, 7.29, 1.98], [5.53, 9.88, 3.29], [9.14, 8.35, 9.23], [9.57, 2.48, 2.06], [6.56, 9.67, 0.8], [10.76, 2.1, 5.42], [0.11, 2.51, 10.8], [1.71, 0.61, 0.34], [0.8, 9.45, 2.82], [6.41, 4.76, 7.11], [10.31, 9.43, 5.46], [9.66, 10.78, 7.73], [7.89, 8.52, 6.59], [9.81, 10.67, 0.5], [8.58, 1.69, 9.76], [3.76, 4.39, 1.76], [1.13, 7.52, 4.5], [1.24, 2.2, 2.63], [7.75, 6.74, 10.79], [2.74, 7.33, 7.16], [6.87, 10.44, 8.56], [4.9, 5.61, 10.36], [3.86, 1.64, 1.5], [8.77, 6.08, 7.6], [4.21, 1.06, 5.71], [8.62, 4.35, 9.61], [3.58, 4.63, 7.06], [3.12, 3.12, 10.24], [3.17, 9.58, 4.57], [6.23, 3.17, 9.45], [4.85, 3.89, 4.12], [9.0, 9.48, 3.01], [7.3, 7.5, 2.18], [1.79, 6.95, 1.07], [1.53, 4.45, 0.69], [3.48, 6.42, 4.14], [10.74, 6.27, 10.11], [6.77, 10.66, 5.57], [5.86, 1.07, 10.85], [7.34, 2.94, 4.96], [7.48, 3.05, 1.1], [9.02, 3.24, 7.17], [3.5, 8.05, 10.04], [5.51, 8.43, 5.71], [3.72, 2.35, 7.86], [6.24, 1.48, 2.63], [6.38, 6.21, 4.33], [6.2, 5.12, 1.76], [9.05, 7.11, 4.51], [8.33, 4.54, 3.26], [2.63, 5.5, 9.41], [1.8, 10.87, 7.33], [3.78, 9.79, 1.28], [4.48, 9.94, 7.16], [6.0, 7.82, 8.67], [0.58, 5.0, 3.08], [3.68, 0.04, 9.4], [10.56, 4.62, 5.4], [1.03, 4.79, 7.55], [4.26, 6.92, 1.71], [1.18, 9.44, 9.75], [6.82, 1.99, 7.46], [0.2, 7.92, 7.37]], "Ta": [[4.92, 5.52, 3.34], [0.25, 5.73, 1.43], [9.01, 6.31, 9.4], [9.52, 8.96, 7.4], [3.22, 5.66, 0.48], [7.81, 2.54, 3.1], [4.91, 10.26, 5.14], [10.36, 8.33, 3.82], [2.45, 3.71, 8.45], [5.36, 0.07, 1.6], [9.19, 3.04, 0.21], [2.17, 2.32, 0.94]], "Ti": [[3.43, 0.54, 7.61], [6.84, 1.21, 9.29], [7.86, 5.78, 1.93], [6.24, 9.09, 7.43], [2.83, 9.82, 10.47], [10.79, 3.35, 6.82], [0.66, 3.33, 4.12], [7.41, 3.72, 8.18]], "Y": [[1.9, 5.74, 5.66], [1.73, 9.07, 6.12], [2.75, 8.26, 2.88], [8.7, 8.87, 0.84], [1.46, 7.38, 9.06], [4.48, 6.33, 8.13], [5.07, 3.08, 6.1], [8.28, 5.19, 5.43], [0.03, 0.54, 9.59], [10.48, 0.41, 2.43], [5.35, 3.26, 0.55], [5.65, 7.69, 0.16], [8.46, 1.19, 6.01], [7.2, 8.4, 4.24]]}}, "density": {"method": "The volume that VASP's r²SCAN+rVV10 gave after the learned potential's quench.", "known_error": "It was 4% from the measured density (root mean square) in 45 oxide glasses and dense films.", "g_per_cm3": 6.27}, "thermal_conductivity": {"method": "Calculated by the harmonic theory of Allen and Feldman, in r²SCAN+rVV10 without spin, by our plane-wave PAW DFT code. That relaxed the cell's atoms again at its volume, to 0.003 eV/Å, and found its force constants by perturbation theory, at 500 eV and Γ. They were interpolated to 4×4×4 wavevectors, with the long-ranged forces of the Born charges. A mode's diffusivity sums its couplings to the others by the heat flux, and we gave that sum's delta function a Gaussian's standard deviation of 1.1 meV, which is four spacings of the lower half of the modes. The modes have Bose–Einstein statistics, and the structure is frozen at every temperature. Anharmonicity, the long free paths of sound waves, any electrons' heat and a film's interfaces are left out.", "known_error": "It usually reads low, and it failed its check on films. For about 55 bulk oxide glasses at room temperature, it gave a median 0.8 of the measured value, and 0.65 to 1.1 for eight in ten. About a quarter of those were measured as diffusivities, which we multiplied by our own heat capacities. For 19 oxide and nitride films the median was 0.8 too, but that range was 0.5 to 1.6, and it predicted the changes between one laboratory's films no better than assuming none. In–Zn and In–Ga–Zn oxides read 0.45 to 0.75, and no oxide of Hf or Zr could be checked. Other temperatures are nearly unchecked, and the cold values can be much lower still, as Si₃N₄'s was at 100 K.", "at_300_k_w_per_m_k": 0.863, "along_x_y_and_z_at_300_k_w_per_m_k": [0.878, 0.84, 0.871], "by_temperature_w_per_m_k": {"100 K": 0.435, "150 K": 0.6, "200 K": 0.718, "250 K": 0.803, "300 K": 0.863, "400 K": 0.939, "500 K": 0.981, "600 K": 1.01}}, "dielectric_response": {"method": "Perturbation theory in r²SCAN+rVV10 by our DFT code, on a shifted 2×2×2 mesh, with the ions' part from the harmonic modes at Γ. One soft mode can dominate that part in a cell.", "known_error": "These weren't themselves checked against measurements. In 356 oxide cells both constants were a median 2% above those of a method in VASP, whose static constant erred by about 25% against measured oxides. That one was 1.6 to 1.8 times too high for five of nine films with much La or Zr, and only 0.4 to 0.6 of the four highest measured constants, those of Nb₂O₅, SrTa₂O₆, LaLuO₃ and a bismuth borate.", "electronic_dielectric_constant": 4.42, "static_dielectric_constant": 21.7, "mean_born_charges_e": {"O": -2.44, "Ta": 5.88, "Ti": 4.55, "Y": 4.02}}, "notes_on_the_results": {"remarks": ["1 of the 6 melts showed Bragg peaks at first, and ended amorphous only when cooled again, faster."]}, "run_times": ["r²SCAN+rVV10 relaxation, perturbation theory with a field and Allen–Feldman sums in our DFT code (101 atoms): 480 s on 16 vCPUs (AMD EPYC)."]}